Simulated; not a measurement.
{"series": "added N (1/2 for each (1×1) cell), on bare close-packed faces of the class: metal", "what_changes": "the material, and with it the slab's cell and thickness", "about": "These values are gathered from the members' own records, and the series may have further members that aren't given here. A pair of members is compared in the methods that have both. The methods disagree on it if two put it in opposite orders, each by more than any stated margin, and it's otherwise too close to tell if one is within that margin. Signs are counted likewise. A percentage is null where the mean size is within the margin. Agreement between methods doesn't show that they're right.", "quantities": [{"quantity": "the mean energy of 1/2 N₂(g) → N(surface), in eV", "methods_and_checks": ["r²SCAN+rVV10, on the lowest structures that a search on learned potentials and DFT's relaxations found. A mean or a change counts from the starting surface. RPBE and rev-vdW-DF2 are single points on the r²SCAN+rVV10 structures and lattice, and of those only rev-vdW-DF2 has dispersion. The cell keeps the untreated lattice, so a modified layer can be strained. Energies have no zero-point, thermal or spin–orbit terms, and none is a barrier. Against measurements, r²SCAN+rVV10 overbound atoms on metals by a mean 12% of their bonds (28% for halogens), where RPBE erred by 5%, and its shifts of levels were off by 38%. Both missed our marks."], "members": [{"member": "bare Ag(111), at 6.9 per nm²", "note": "Back bonds broken in the cell: 12. Added atoms that lie beneath a neighbour: 3. Atoms other than H, N, O, S and halogens that lie over 1.2 Å from the starting places that they best match: 12 Ag (up to 1.7 Å). With so many moved, another matching of the atoms could give far fewer broken and new bonds. New bonds among the surface's own atoms: 12 Ag–Ag. A whole plane has slid sideways, and so changed its partners.", "r²SCAN+rVV10": 2.44, "RPBE": 2.97, "rev-vdW-DF2": 2.48}, {"member": "bare Al(111), at 7.3 per nm²", "note": "Back bonds broken in the cell: 9. Added atoms that lie beneath a neighbour: 0. Atoms other than H, N, O, S and halogens that lie over 1.2 Å from the starting places that they best match: 1 Al (up to 1.2 Å).", "r²SCAN+rVV10": -1.79, "RPBE": -1.09, "rev-vdW-DF2": -1.65}, {"member": "bare Cu(111), at 9.1 per nm²", "note": "Back bonds broken in the cell: 37. Added atoms that lie beneath a neighbour: 5. Atoms other than H, N, O, S and halogens that lie over 1.2 Å from the starting places that they best match: 10 Cu (up to 2.3 Å; 3 lifted by over 1.5 Å, and at most 2.3). With so many moved, another matching of the atoms could give far fewer broken and new bonds. New bonds among the surface's own atoms: 7 Cu–Cu.", "r²SCAN+rVV10": 0.82, "RPBE": 1.34, "rev-vdW-DF2": 0.94}, {"member": "bare Ir(111), at 7.9 per nm²", "note": "The added atoms lie on the surface, and break none of its back bonds.", "r²SCAN+rVV10": 0.1, "RPBE": 0.59, "rev-vdW-DF2": 0.18}, {"member": "bare Rh(111), at 8.0 per nm²", "note": "The added atoms lie on the surface, and break none of its back bonds. Its own record lists a doubt.", "r²SCAN+rVV10": -0.1, "RPBE": 0.44, "rev-vdW-DF2": 0.0}, {"member": "bare Ru(0001), at 7.9 per nm²", "note": "The added atoms lie on the surface, and break none of its back bonds.", "r²SCAN+rVV10": -0.78, "RPBE": -0.21, "rev-vdW-DF2": -0.68}], "agreement": {"margin": 0.03, "all methods": {"on_each_member's_sign": {"agree": 5, "disagree": 1}, "on_each_pair's_order": {"agree": 15, "disagree": 0}}, "RPBE against r²SCAN+rVV10": {"on_each_member's_sign": {"agree": 5, "disagree": 1}, "on_each_pair's_order": {"agree": 15, "disagree": 0}, "mean_difference": 0.558, "mean_absolute_difference_as_percent_of_the_mean_size": 55.6, "mean_absolute_difference_in_changes_between_members_as_percent_of_their_mean_size": 4.6}, "rev-vdW-DF2 against r²SCAN+rVV10": {"on_each_member's_sign": {"agree": 5, "disagree": 0, "too_close_to_tell": 1}, "on_each_pair's_order": {"agree": 15, "disagree": 0}, "mean_difference": 0.0967, "mean_absolute_difference_as_percent_of_the_mean_size": 9.6, "mean_absolute_difference_in_changes_between_members_as_percent_of_their_mean_size": 2.4}}}, {"quantity": "the change of the work function, in eV", "methods_and_checks": [{"for": ["bare Ag(111), at 6.9 per nm²", "bare Al(111), at 7.3 per nm²", "bare Cu(111), at 9.1 per nm²"], "about": "r²SCAN+rVV10, on the lowest structures that a search on learned potentials and DFT's relaxations found. A mean or a change counts from the starting surface. RPBE and rev-vdW-DF2 are single points on the r²SCAN+rVV10 structures and lattice, and of those only rev-vdW-DF2 has dispersion. The cell keeps the untreated lattice, so a modified layer can be strained. Energies have no zero-point, thermal or spin–orbit terms, and none is a barrier. Against measurements, r²SCAN+rVV10 overbound atoms on metals by a mean 12% of their bonds (28% for halogens), where RPBE erred by 5%, and its shifts of levels were off by 38%. Both missed our marks. A rebuilt layer's shift of levels depends on the structure that its search ended in, which all the methods share. In 76 such layers a second search moved it by a mean 22% (0.24 eV) in r²SCAN+rVV10, and by up to 2 eV, with a change of sign. It moved 78 plain overlayers' shifts by a mean 4%, and seven of those by 0.05 to 0.5 eV."}, {"for": ["bare Ir(111), at 7.9 per nm²", "bare Rh(111), at 8.0 per nm²", "bare Ru(0001), at 7.9 per nm²"], "about": "r²SCAN+rVV10, on the lowest structures that a search on learned potentials and DFT's relaxations found. A mean or a change counts from the starting surface. RPBE and rev-vdW-DF2 are single points on the r²SCAN+rVV10 structures and lattice, and of those only rev-vdW-DF2 has dispersion. The cell keeps the untreated lattice, so a modified layer can be strained. Energies have no zero-point, thermal or spin–orbit terms, and none is a barrier. Against measurements, r²SCAN+rVV10 overbound atoms on metals by a mean 12% of their bonds (28% for halogens), where RPBE erred by 5%, and its shifts of levels were off by 38%. Both missed our marks."}], "members": [{"member": "bare Ag(111), at 6.9 per nm²", "r²SCAN+rVV10": 1.53, "RPBE": 1.43, "rev-vdW-DF2": 1.38}, {"member": "bare Al(111), at 7.3 per nm²", "r²SCAN+rVV10": -0.07, "RPBE": -0.08, "rev-vdW-DF2": 0.01}, {"member": "bare Cu(111), at 9.1 per nm²", "r²SCAN+rVV10": 0.06, "RPBE": 0.1, "rev-vdW-DF2": 0.14}, {"member": "bare Ir(111), at 7.9 per nm²", "r²SCAN+rVV10": 0.6, "RPBE": 0.56, "rev-vdW-DF2": 0.54}, {"member": "bare Rh(111), at 8.0 per nm²", "note": "Its own record lists a doubt.", "r²SCAN+rVV10": 0.85, "RPBE": 0.78, "rev-vdW-DF2": 0.73}, {"member": "bare Ru(0001), at 7.9 per nm²", "r²SCAN+rVV10": 0.94, "RPBE": 0.91, "rev-vdW-DF2": 0.88}], "agreement": {"margin": 0.03, "all methods": {"on_each_member's_sign": {"agree": 5, "disagree": 0, "too_close_to_tell": 1}, "on_each_pair's_order": {"agree": 15, "disagree": 0}}, "RPBE against r²SCAN+rVV10": {"on_each_member's_sign": {"agree": 6, "disagree": 0}, "on_each_pair's_order": {"agree": 15, "disagree": 0}, "mean_difference": -0.035, "mean_absolute_difference_as_percent_of_the_mean_size": 7.2, "mean_absolute_difference_in_changes_between_members_as_percent_of_their_mean_size": 8.2}, "rev-vdW-DF2 against r²SCAN+rVV10": {"on_each_member's_sign": {"agree": 5, "disagree": 0, "too_close_to_tell": 1}, "on_each_pair's_order": {"agree": 15, "disagree": 0}, "mean_difference": -0.0383, "mean_absolute_difference_as_percent_of_the_mean_size": 13.6, "mean_absolute_difference_in_changes_between_members_as_percent_of_their_mean_size": 16.1}}}]}